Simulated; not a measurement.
{"formula": "CoNiPt", "space_group": "Imm2", "property": "Bader charges", "method": {"name": "r²SCAN, with Bader's analysis of the density", "program": "our DFT code", "known_error": "In our tests on over 100 crystals, our DFT code's and VASP's mean charges of an element differed by 0.01 e in the median, and by about 0.3 e at most, in perchlorates, where our DFT code's match a calculation with all the electrons."}, "notes": ["A Bader charge is not an oxidation state: in a salt it's usually smaller, and in an alloy it also counts how the atoms share the space.", "Our own script averages the atoms' charges, and gives any maximum of the density on a bond between two like atoms of a non-metal or metalloid to those atoms.", "Electrons between the atoms, as in an electride, count as an atom's unless the density has a maximum there.", "The values leave out spin–orbit coupling.", "The remaining notes are on the crystal's structure and ground state.", "r²SCAN puts the magnetic metals Cr, Fe and Co too low in energy beside many of their compounds, so one that has been made can seem unstable, most of all where that element is among its competing phases.", "r²SCAN can give a metal moments that are too large, or that the real one lacks, and can choose the wrong order."], "structure": {"cell": {"a": 2.632, "b": 3.611, "c": 7.828}, "sites": [["Co", "2a", 0, 0, 0], ["Ni", "2a", 0, 0, 0.344], ["Pt", "2a", 0, 0, 0.6718]], "relaxed_in": "r²SCAN", "starting_structure": "a calculated one from the Alexandria database"}, "values": {"mean_charges_e": {"Co": 0.46, "Ni": 0.18, "Pt": -0.64}, "mean_basin_volumes_Å3": {"Co": 10.1, "Ni": 10.5, "Pt": 16.6}}, "ground_state": {"method": "r²SCAN", "program": "our DFT code", "energy_above_hull_meV_per_atom": 25, "magnetic_order": "ferromagnetic"}, "run_times": {"this_property": ["Our DFT code, r²SCAN single point with Bader charges (3 atoms, 6,000 k-points, spin-polarised): 68 s on 16 vCPUs (AMD EPYC)."]}}